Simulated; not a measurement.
{"formula": "InO(OH)", "space_group": "P2_13", "property": "electric field gradients and quadrupole couplings", "method": {"name": "r²SCAN", "program": "dft", "known_error": "In our tests on 74 crystals, 83 quadrupole couplings of various elements lay typically 10% from the measured ones, and within 25% four times in five, though small ones can be far off."}, "notes": ["The gradients are for atoms at rest. Vzz is the tensor's principal value of largest size. A coupling is the size of eQVzz/h, for the isotope's tabulated quadrupole moment Q (Stone, IAEA, INDC(NDS)-0833, 2021). A site's number counts its element's sites in the structure's order.", "Spin–orbit coupling is left out, which can move the gradients at and beside In. In our tests it moved some heavy elements' by next to nothing, and Bi's in Bi₂Se₃ by over half.", "Our tests had no ²H. Where water or a CH₃, NH₃ or NH₄ group turns, a measured coupling is an average, and can be far smaller.", "The remaining notes are on the crystal's structure and ground state.", "The gap of an oxide of Zn, Cd, In or tetravalent Sn in r²SCAN is often half the real one."], "values": {"sites": {"In": {"Vzz_1e21_V_per_m2": 7.64, "asymmetry": 0.0, "Vzz_axis": "along ⟨111⟩", "isotope": "115In", "quadrupole_coupling_size_MHz": 143, "highest_NQR_line_MHz": 23.8}, "O1": {"Vzz_1e21_V_per_m2": 3.93, "asymmetry": 0.0, "isotope": "17O", "quadrupole_coupling_size_MHz": 2.43, "highest_NQR_line_MHz": 0.729}, "O2": {"Vzz_1e21_V_per_m2": -5.31, "asymmetry": 0.0, "isotope": "17O", "quadrupole_coupling_size_MHz": 3.29, "highest_NQR_line_MHz": 0.986}, "H": {"Vzz_1e21_V_per_m2": 1.77, "asymmetry": 0.0, "isotope": "2H", "quadrupole_coupling_size_MHz": 0.122, "highest_NQR_line_MHz": 0.092}}}, "structure": {"cell": {"a": 5.343}, "sites": [["In", "4a", 0.011, 0.011, 0.011], ["O", "4a", 0.3628, 0.3628, 0.3628], ["O", "4a", 0.6355, 0.6355, 0.6355], ["H", "4a", 0.4742, 0.4742, 0.4742]], "relaxed_in": "r²SCAN", "starting_structure": "a calculated one from the Open Quantum Materials Database"}, "ground_state": {"method": "r²SCAN", "program": "dft", "energy_above_hull_meV_per_atom": 35, "magnetic_order": "none"}, "notes_on_the_results": {"notes": ["Among the atoms of In, Vzz lies along 4 different directions.", "By Löwdin's projections, In's p orbital along the axis of Vzz holds 0.35 electrons, and the two across it 0.39 each on average. These counts move charge from anions to cations, so they compare only between sites with like neighbours, and to about 0.03 electron. In our tests an imbalance of under 0.2 electron followed the gradient poorly.", "The remaining notes are on the crystal's structure and ground state.", "The crystal lies 35 meV per atom above another structure of this formula, a measured one (COD 1527723) in space group Pmn2_1."]}, "run_times": {"this_property": ["r²SCAN single point with electric field gradients (16 atoms, 250 k-points): 8 s on 4 vCPUs (AMD EPYC).", "r²SCAN single point (16 atoms, 250 k-points): 13 s on 4 vCPUs (AMD EPYC).", "Together these used 84 vCPU-seconds."]}}